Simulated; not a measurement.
{"formula": "CaFeNiGe2", "space_group": "I-4m2", "property": "electric field gradients and quadrupole couplings", "method": {"name": "r²SCAN", "program": "our DFT code", "known_error": "In our tests on 74 crystals, none a known magnet or with a U, 83 quadrupole couplings lay typically 10% from the measured ones, but small ones can be far off, and in four salts with nearly degenerate d orbitals Fe's Mössbauer splittings were mostly 1.6 to 3 times too large."}, "notes": ["The gradients are for atoms at rest. Vzz is the tensor's principal value of largest size. A coupling is the size of eQVzz/h, for the isotope's tabulated quadrupole moment Q (Stone, IAEA, INDC(NDS)-0833, 2021).", "The gradient at Ni is less sure than the known error says. In our repeats of gradients over 0.3 × 10²¹ V/m² that passed our other checks, our DFT code's and VASP's sizes differed by over a quarter at 17 of 48 sites of Ni and 12 of 44 of Ir, against 4% of all others.", "The gradients are those of the magnetic state, whose order, uneven filling of the orbitals or slight distortion can give a site a gradient or an asymmetry that the structure's symmetry forbids. Where it makes a site's atoms differ, the largest is given. An NQR line leaves out the hyperfine field of that order, which would split it.", "The remaining notes are on the crystal's structure and ground state.", "r²SCAN puts the magnetic metals Cr, Fe and Co too low in energy beside many of their compounds, so one that has been made can seem unstable, most of all where that element is among its competing phases.", "r²SCAN can give a metal moments that are too large, or that the real one lacks, and can choose the wrong order."], "caution": "Some of these results are doubtful; see the notes after them.", "values": {"sites": {"Ca": {"Vzz_1e21_V_per_m2": -1.03, "asymmetry": 0.0, "Vzz_axis": "along c", "isotope": "43Ca", "quadrupole_coupling_size_MHz": 1.02, "highest_NQR_line_MHz": 0.218}, "Fe": {"Vzz_1e21_V_per_m2": -2.07, "asymmetry": 0.0}, "Ni": {"Vzz_1e21_V_per_m2": 0.13, "asymmetry": 0.0, "isotope": "61Ni", "quadrupole_coupling_size_MHz": 0.499, "highest_NQR_line_MHz": 0.249}, "Ge": {"Vzz_1e21_V_per_m2": 7.41, "asymmetry": 0.58, "isotope": "73Ge", "quadrupole_coupling_size_MHz": 35.1, "highest_NQR_line_MHz": 5.69}}}, "structure": {"cell": {"a": 4.038, "c": 10.342}, "sites": [["Ca", "2a", 0, 0, 0], ["Fe", "2c", 0, 0.5, 0.25], ["Ni", "2d", 0, 0.5, 0.75], ["Ge", "4e", 0, 0, 0.373]], "relaxed_in": "r²SCAN", "starting_structure": "a calculated one from the Alexandria database"}, "ground_state": {"method": "r²SCAN", "program": "our DFT code", "energy_above_hull_meV_per_atom": 46, "magnetic_order": "antiferromagnetic"}, "notes_on_the_results": {"notes": ["At Fe, Ni and Ge, a coarser mesh of k-points may change the gradient by up to a quarter, or by 0.04 × 10²¹ V/m² where it is small."]}, "run_times": {"this_property": ["Our DFT code, r²SCAN single point with electric field gradients, 2 runs (10 atoms, spin-polarised): 32 s (1,152 k-points) and 51 s (2,312 k-points) on 16 vCPUs (AMD EPYC)."]}}